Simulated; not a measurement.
{"formula": "LiBaAlAs2", "space_group": "C2/m", "property": "Bader charges", "method": {"name": "r²SCAN, with Bader's analysis of the density", "program": "our DFT code", "known_error": "In our tests on over 100 crystals, our DFT code's and VASP's mean charges of an element differed by 0.01 e in the median, and by about 0.3 e at most, in perchlorates, where our DFT code's match a calculation with all the electrons."}, "notes": ["Sites are numbered by element in the order of the structure's list, and are given only where an element's atoms differ by 0.05 e or more.", "A Bader charge is not an oxidation state: in a salt it's usually smaller, and in an alloy it also counts how the atoms share the space.", "Our own script averages the atoms' charges, and gives any maximum of the density on a bond between two like atoms of a non-metal or metalloid to those atoms."], "values": {"mean_charges_e": {"Li": 0.86, "Ba": 1.37, "Al": 1.96, "As": -2.09}, "charges_of_unlike_sites_e": {"As1": -2.03, "As2": -2.15}, "mean_basin_volumes_Å3": {"Li": 3.5, "Ba": 28.6, "Al": 8.3, "As": 40.3}}, "structure": {"cell": {"a": 13.433, "b": 4.198, "c": 10.174, "beta": 122.48}, "sites": [["Li", "4i", 0.1486, 0, 0.432], ["Ba", "4i", 0.3213, 0, 0.8544], ["Al", "4i", 0.468, 0, 0.3253], ["As", "4i", 0.054, 0, 0.8343], ["As", "4i", 0.3371, 0, 0.4238]], "relaxed_in": "r²SCAN", "starting_structure": "a calculated one from the Alexandria database"}, "ground_state": {"method": "r²SCAN", "program": "our DFT code", "energy_above_hull_meV_per_atom": 19, "magnetic_order": "none"}, "notes_on_the_results": {"notes": ["The remaining notes are on the crystal's structure and ground state.", "The crystal lies 19 meV per atom above another structure of this formula, one from our own calculations in space group I-4m2.", "At its size, the gap in r²SCAN is typically 20 to 40% too narrow, by our tests, and can be under half the real one."]}, "run_times": {"this_property": ["Our DFT code, r²SCAN single point with Bader charges (10 atoms, 180 k-points): 48 s on 4 vCPUs (Intel Xeon)."]}}